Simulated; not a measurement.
{"formula": "K2Zn2Be3F12", "space_group": "P2_13", "property": "band gap", "method": {"name": "HSE06, without phonons or spin–orbit coupling, but for the values that name the coupling", "program": "dft"}, "notes": ["HSE06's band edges were sought on its k-mesh, at points where the ground state's bands lie at or near their edges, and where its own levels pointed to a narrower gap. So a place that symmetry doesn't fix is usually taken from those bands, and is only rough.", "Coordinates of k are in the reciprocal axes of the conventional cell."], "values": {"band_gap_eV": 8.24, "gap_type": "indirect", "valence_top_at": "X", "conduction_bottom_at": "Γ", "least_direct_gap_eV": 8.31, "least_direct_gap_at": "near k = (0.05, 0.03, 0.05)", "band_gap_with_spin_orbit_eV": 8.24}, "structure": {"cell": {"a": 9.919}, "sites": [["K", "4a", 0.0629, 0.0629, 0.0629], ["K", "4a", 0.2969, 0.2969, 0.2969], ["Zn", "4a", 0.5838, 0.5838, 0.5838], ["Zn", "4a", 0.8483, 0.8483, 0.8483], ["Be", "12b", 0.0378, 0.7288, 0.1274], ["F", "12b", 0.0068, 0.5805, 0.1557], ["F", "12b", 0.0122, 0.8068, 0.26], ["F", "12b", 0.0237, 0.9414, 0.796], ["F", "12b", 0.0758, 0.184, 0.7447]], "relaxed_in": "r²SCAN", "starting_structure": "a measured one from the Crystallography Open Database"}, "ground_state": {"method": "r²SCAN", "program": "dft", "energy_above_hull_meV_per_atom": 10, "band_gap_eV": 6.47, "magnetic_order": "none"}, "notes_on_the_results": {"notes": ["Spin–orbit coupling doesn't change the gap in r²SCAN on this structure, and so is taken not to change HSE06's."], "on_the_method": {"known_error": "In our tests on 19 halides to which it gave over 6 eV, HSE06 was 2 eV narrower than the measured gap on average."}}, "run_times": {"this_property": ["HSE06 single point with band energies (76 atoms, 2×2×2 k-mesh, bands at 1 k-point): 23 s on 32 vCPUs (AMD EPYC).", "r²SCAN+SOC single point with band energies (76 atoms, 3×3×3 k-mesh, with a search for the band edges over many further k-points): 5.4 min on 16 vCPUs (AMD EPYC).", "Together these used 98 vCPU-minutes.", "Of these, the runs added for a study of the band edges with spin–orbit coupling (methods run: r²SCAN+SOC) used 86 vCPU-minutes.", "A calculation may also rest on runs that weren't added for it."]}}